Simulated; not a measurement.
{"formula": "Y3AgIn2", "space_group": "P-3m1", "property": "orbital make-up of the electronic states", "method": {"name": "r²SCAN, with Löwdin's projections of the states", "program": "our DFT code", "known_error": "In our tests on 61 crystals, our DFT code and VASP agreed within 0.05 eV on a centre and 1 point on a share nine times in ten, but another choice of orbitals often changes a share by 10 to 60% of itself, and typically moves a centre by 0.1 eV, or by 0.3 for an early metal's d and 0.7 for a metal's p."}, "notes": ["Our DFT code projects the states on free atoms' orbitals, made orthogonal by Löwdin's method, and our own script averages over energy, so counts and shares are approximate.", "A shell's centre is the mean energy of the middle 80% of its filled states, over all its element's atoms, and its marks are the means around their 10% and 90% points. Its count includes its share of the bonds, so a formally empty shell has one too.", "Energies are from the Fermi level, and states are counted down to −12 eV, or −17 for Y 4d, In 5s and In 5p. A shell may have gaps between its marks, so its centre is a mean and needn't be a level. Weight in a distant band can pull a mark far out, and the centre too.", "Densities of states are of both spins, and are converged to about 5%, except beside narrow peaks and in dips. Those at the Fermi level are averaged over about 0.1 eV, so beside a steep edge they take in its tail.", "The rest of the states lies in shells that aren't named, such as most elements' outer s, or in no orbital, as between the atoms. Most metals' empty p shells aren't projected on, so their neighbours' counts and shares take in part of that weight.", "The d shell of Y is wide enough to take in part of the neighbours' states, so its weight in the filled states and at the Fermi level can be too high.", "These states are calculated without spin–orbit coupling, which would split In 5p."], "values": {"filled_shells": {"Y 4d": {"electrons_per_atom": 2.0, "centre_eV": -1.95, "lower_mark_eV": -5.4, "upper_mark_eV": -0.2}, "Ag 4d": {"electrons_per_atom": 9.8, "centre_eV": -5.0, "lower_mark_eV": -5.2, "upper_mark_eV": -4.6}, "In 5s": {"electrons_per_atom": 1.2, "centre_eV": -5.87, "lower_mark_eV": -7.1, "upper_mark_eV": -3.3}, "In 5p": {"electrons_per_atom": 2.5, "centre_eV": -1.98, "lower_mark_eV": -4.6, "upper_mark_eV": -0.6}}, "states_at_the_fermi_level_per_eV_per_atom": 0.62, "mean_states_per_eV_per_atom_in_ranges_from_the_fermi_level": {"−1.5 to 0 eV": 0.6, "−0.3 to 0 eV": 0.59, "0 to 0.3 eV": 0.74, "0 to 1.5 eV": 0.89}, "shares_at_the_fermi_level_percent": {"Y 4d": 76, "In 5p": 13, "Ag 4d": 2, "In 5s": 2, "the rest": 6}, "states_at_the_fermi_level_per_eV_per_atom_of_its_element": {"Y 4d": 0.95, "Ag 4d": 0.089, "In 5s": 0.035, "In 5p": 0.24}}, "structure": {"cell": {"a": 5.263, "c": 12.913}, "sites": [["Y", "2c", 0, 0, 0.2462], ["Y", "2d", "1/3", "2/3", 0.0823], ["Y", "2d", "1/3", "2/3", 0.5867], ["Ag", "2d", "1/3", "2/3", 0.8287], ["In", "1a", 0, 0, 0], ["In", "1b", 0, 0, 0.5], ["In", "2d", "1/3", "2/3", 0.3279]], "relaxed_in": "r²SCAN", "starting_structure": "a calculated one from the Alexandria database"}, "ground_state": {"method": "r²SCAN", "program": "our DFT code", "energy_above_hull_meV_per_atom": 13, "magnetic_order": "none"}, "notes_on_the_results": {"notes": ["Within 1.5 eV of the Fermi level the density of states, per eV and atom and averaged over about 0.1 eV, is highest (1.34) at +1.10 eV. Within 1.5 eV of the Fermi level it is lowest (0.37) at +0.55 eV."]}, "run_times": {"this_property": ["Our DFT code, r²SCAN single point with density of states (12 atoms, 192 k-points, 1,125-point k-mesh for the density of states): 31 s on 16 vCPUs (Intel Xeon)."]}}